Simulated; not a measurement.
{"formula": "In2O3", "space_group": "Ia-3", "property": "point defect", "of": {"defect": "P on O's site"}, "method": {"name": "r²SCAN supercell at one k-point, searched from several starting structures in PBEsol, relaxed in VASP, given its energies by single points in our DFT code, corrected for its size, and set against HSE06's band edges, with VASP's changes of energy in a larger supercell of 160 atoms", "program": "VASP 6.6.1 for the supercells' structures, with our DFT code for their energies, our DFT code for the band edges and the permittivity, and pydefect 0.10.1 for the correction", "known_error": "This sort of defect wasn't checked systematically, but donors' levels deeper than 0.1 eV were 0.4 eV from measured ones on average, and anion vacancies' 0.6 eV; formation energies were 0.5 eV off for Schottky and Frenkel pairs, nearly all in halides, and a like calculation of neutral oxygen vacancies was 0.8 eV off; those tests had no larger supercell. All those tests but the oxygen vacancies' had VASP's energies for the supercells, and not our DFT code's. The cells weren't relaxed again in our DFT code, which would usually change the energies only slightly."}, "notes": ["The remaining notes are on the crystal's structure and ground state.", "The gap of an oxide of Zn, Cd, In or tetravalent Sn in r²SCAN is often half the real one."], "caution": "Some of these results are doubtful; see the notes after them.", "structure": {"cell": {"a": 10.158}, "sites": [["In", "8a", 0, 0, 0], ["In", "24d", 0.2839, 0, 0.25], ["O", "48e", 0.0954, 0.1402, 0.6321]], "relaxed_in": "r²SCAN", "starting_structure": "a measured one from the Crystallography Open Database"}, "values": {"host_band_gap_eV": 2.6, "stable_charges": [3, 1, 0], "further_charges_may_be_stable": true, "transition_levels": [{"charges": "+3/+1", "above_valence_band_eV": 2.14, "below_conduction_band_eV": 0.46}, {"charges": "+1/0", "above_valence_band_eV": 2.57, "below_conduction_band_eV": 0.03, "kind": "shallow donor"}], "formation_energy_with_fermi_level_at_valence_band_top_eV": {"+3": -2.91, "+1": 1.36, "0": 3.93, "-1": 7.13}, "formation_energy_with_fermi_level_in_mid_gap_eV": null, "growth_for_these_energies": {"favours_the_defect": "most", "chemical_potentials_from_elements_at_0_K_eV": {"P": -1.39, "O": -3.07}, "in_equilibrium_with": ["solid InO from Alexandria", "solid In₂O(PO₄) from the Materials Project"]}}, "ground_state": {"method": "r²SCAN", "program": "our DFT code", "energy_above_hull_meV_per_atom": 0, "magnetic_order": "none"}, "notes_on_the_results": {"notes": ["Charges from +3 to −1 were calculated, in a supercell of 80 atoms whose images lie 10.2 Å apart. There, at one mean-value k-point, away from Γ, VASP relaxed 41 defect structures with PBEsol, and then, with r²SCAN, the best at each charge that the defect held. A relaxation stops, often at its first step in the second functional, once it is predicted to gain under 4 meV more in the first or 8 meV in the second, and that gain is counted. One that runs out of steps may have up to 50 meV left. The size correction (after Kumagai and Oba) uses a static permittivity of 10.5.", "Aligned by the mean electrostatic potential, HSE06's valence-band top lies 0.72 eV below r²SCAN's, and its conduction-band bottom 0.21 eV above r²SCAN's, whose gap is 1.66 eV with the supercell's settings. Unless it is said below, a deep level stays put while those edges move, so its depth changes by that edge's shift.", "The formation energies and levels are from single points in our DFT code with r²SCAN, at the same k-point, on the structures that VASP relaxed: the perfect cell's and the defect's at charges of +3, +2, +1, 0 and −1. The elements' energies are our DFT code's too, as the chemical potentials are. The structures, the spins, the orbitals that decide which states count, the band masses and the changes in the larger supercell are VASP's. So are r²SCAN's own gap and band edges above.", "With r²SCAN, VASP also relaxed the states that are stable or nearly so in a larger supercell, of 160 atoms whose images lie 14.4 Å apart, and corrected them likewise. That changed their energies by +0.08 eV at +3, +0.03 eV at +2 and +0.01 eV at +1. The results include those changes, while the structures and any other state's energy are the first cell's. Counting from the valence-band top, the first cell alone gave (+3/+1) at 2.17 eV; (+1/0) shallow, about 0.026 eV from the conduction-band bottom by a hydrogen-like model.", "The level (+3/+1) takes more than one electron at once (negative U), and there the charge +2 lies 0.23 eV higher by a hydrogen-like estimate. The level (+1/0) is shallow: no deeper state of its electron was found by a search that began in PBEsol, and a hydrogen-like model with a calculated band mass of 0.21 free-electron masses binds it by roughly 0.026 eV. No negative state was found to be stable in the gap (though the crossing (+1/−1) lies only 0.29 eV inside the conduction band).", "At a charge of +1, it has 1 O at 1.72 Å and 1 In at 2.33 Å, where O had 4 In at 2.14 to 2.23 Å (of which 3 In are now 2.54 to 3.28 Å away), and lies 1.0 Å off the site. At a charge of +3, it has 2 O at 1.63 Å, where O had 4 In at 2.14 to 2.23 Å (of which 4 In are now 2.48 to 3.78 Å away), and lies 1.8 Å off the site, and one In atom has moved 1.4 Å off its site.", "At a charge of −1 it or the atoms near it can rearrange, but the best such structure that was found misses being stable by 0.60 eV where it comes nearest: it has 4 In at 2.33 to 2.45 Å, where O had 4 In at 2.14 to 2.23 Å.", "These numbers aren't settled, and are only for information. In mid-gap the formation energy came out at 0.98 eV.", "O₂ is taken as no richer than at 1000 K and 1 bar, and all else is at 0 K. With the Fermi level less than 0.97 eV above the valence-band top its energy is below zero, so it would form until it had pushed the Fermi level back.", "The size correction reaches 1.6 eV in the first supercell, so the energy at a charge of +3 is less sure. No charge more positive than +3 was calculated, though it may reach one, so a level may be missing, and the formation energy too high. Only the nearest neighbours are listed, so longer bonds may be left out. HSE06 often makes so wide a gap too narrow, by a few tenths of an eV or, in the widest, by over 2 eV, so levels may lie further from one edge or both than is given, and one just inside the true gap may be missed. The edges' error also passes into the formation energies of charged states, and of those with a shallow or localised carrier.", "The functionals r²SCAN and HSE06 agree that this defect can turn positive (a donor level), and that it is stable at a charge of +3, +1 and 0. A level counts here however deep it is, and needn't dope the crystal. Further charges may be stable in each. Of the levels that can be compared, (+3/+1) differs most: r²SCAN and HSE06 put it 82% and 83% of the way up their gaps, and differ by 1% of the gap. These results aren't independent: the hybrid starts from r²SCAN's structures and spins and tries no other charge, and r²SCAN takes HSE06's band edges. The defect wasn't calculated in DD-RSH-CAM. The programs differ too, since r²SCAN's energies are our DFT code's and a hybrid's are VASP's, which can account for part of any disagreement. In r²SCAN, the two programs put this defect's levels up to 0.02 eV apart, or 0.9% of the gap."]}, "run_times": {"this_property": ["Our DFT code, r²SCAN single point, 7 runs: from 7 s (40 atoms, 3×3×3 k-mesh) to 48 s (80 atoms, 1 k-point, charged cell) on 4 vCPUs, summing to 3.2 min.", "Our DFT code, HSE06 single point with band energies (40 atoms, 3×3×3 k-mesh, bands at 4 k-points): 1.7 min on 32 vCPUs (AMD EPYC).", "Our DFT code, r²SCAN single point with band energies (40 atoms, 32 k-points, bands at 4 k-points): 18 s on 4 vCPUs (AMD EPYC).", "Our DFT code, r²SCAN DFPT Γ-point phonons, permittivity and Born charges with their ground state (40 atoms, 3×3×3 k-mesh, further k-points of its own for the field's response): 2.6 min on 16 vCPUs (AMD EPYC).", "pydefect, finite-size charge corrections, 46 runs: 2 to 3 s each on 4 vCPUs (Intel Xeon), summing to 1.7 min.", "Its runs, timed or not, include those on the perfect crystal, and any on an element, but not those behind its hull of competing phases."]}}